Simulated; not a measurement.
{"formula": "Ca3SbN", "space_group": "Pm-3m", "property": "dielectric response", "method": {"name": "r²SCAN perturbation theory, at 0 K", "program": "dft", "known_error": "In our tests against measurements, in r²SCAN, electronic permittivities of main-group and closed-shell compounds were typically 4% too high (65 crystals), and static ones from 20 to 40 were 16% off (20, mostly measured at room temperature)."}, "notes": ["In our tests on crystals that have gaps under 1.5 eV and no Pb or Bi, the electronic permittivity was up to 40% off.", "The indices and the reflectance, at normal incidence, hold well below the gap and above the vibrations, and the polarisability is by Clausius and Mossotti's relation.", "Tensors have x along a and y in the plane of a and b, and a Born tensor is that of the atom at its site's listed position, with a row for each direction of the field.", "The listed frequencies are harmonic, at Γ and transverse, with each degenerate set given once. Stability away from Γ wasn't calculated.", "The values leave out spin–orbit coupling.", "The remaining notes are on the crystal's structure and ground state.", "With spin–orbit coupling a gap in r²SCAN is usually too narrow, so it needn't be nearer the real one than the gap without."], "caution": "Some of these results are doubtful; see the notes after them.", "structure": {"cell": {"a": 4.846}, "sites": [["Ca", "3c", 0, 0.5, 0.5], ["Sb", "1a", 0, 0, 0], ["N", "1b", 0.5, 0.5, 0.5]], "relaxed_in": "r²SCAN", "starting_structure": "a calculated one from the Materials Project"}, "values": {"static_permittivity": 23.1, "electronic_permittivity": 8.64, "ionic_permittivity": 14.4, "refractive_index": 2.94, "principal_refractive_indices": [2.94, 2.94, 2.94], "birefringence": 0.0, "reflectance_below_the_gap": 0.242, "electronic_polarisability_Å3_per_formula_unit": 19.5, "static_permittivity_tensor": [[23.1, 0, 0], [0, 23.1, 0], [0, 0, 23.1]], "electronic_permittivity_tensor": [[8.64, 0, 0], [0, 8.64, 0], [0, 0, 8.64]], "born_charges_e": [{"site": "Ca", "mean": 2.41, "tensor": [[2.42, 0, 0], [0, 2.4, 0], [0, 0, 2.4]]}, {"site": "Sb", "mean": -3.1}, {"site": "N", "mean": -4.12}], "infrared_active_frequencies_cm-1": [115, 253, 322], "permittivity_that_each_adds": [8.27, 0.1, 6.06], "other_optical_frequencies_cm-1": [147], "highest_polar_longitudinal_frequency_cm-1": 428}, "ground_state": {"method": "r²SCAN", "program": "dft", "energy_above_hull_meV_per_atom": 0, "magnetic_order": "none"}, "notes_on_the_results": {"notes": ["The k-mesh may be coarse for the vibrations. It wasn't refined further, since a small error in their forces would change the static permittivity by under 4%.", "The least direct gap is only 0.74 eV in r²SCAN, whose gaps are usually too narrow, so the electronic permittivity and the figures that grow with it may be too large. In our tests r²SCAN's ε∞ was 7% above measurement in GaAs, but 29% in Cu₂O, whose band edge has d states.", "Of the 14.4 that the ions add to the mean permittivity, 8.27 comes from the vibration at 115 cm⁻¹ (kinetic energy 52% Sb and 46% Ca) and 6.06 from that at 322 cm⁻¹ (92% N). The polar vibrations' mean frequency, weighted by what each adds and taken over inverse squares, is 145 cm⁻¹.", "The lowest optical vibration's kinetic energy is 52% Sb and 46% Ca, and the highest one's 92% N.", "The structure's symmetry forbids piezoelectricity.", "The remaining notes are on the crystal's structure and ground state.", "Learned potentials relaxed some other structures of this formula and put them higher, and DFT didn't calculate them, so one may still be lower.", "Without spin–orbit coupling, a narrow gap in r²SCAN of a compound of Sb, Te, Hg or Tl can be too wide as well as too narrow."]}, "run_times": {"this_property": ["r²SCAN DFPT Γ-point phonons, permittivity and Born charges with their ground state (5 atoms, 500 k-points, 1,372-point k-mesh for the density and further k-points of its own for the field's response): 48 s on 16 vCPUs (AMD EPYC)."]}}